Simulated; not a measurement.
{"formula": "Ba3U2VS9", "space_group": "P-3m1", "property": "refractive index and optical absorption", "method": {"name": "r²SCAN+rVV10 by independent particles, moved to HSE06's gap, without excitons, local fields, phonons or spin–orbit coupling", "program": "dft", "known_error": "We have no test on magnets, and in our tests on 54 other crystals with direct gaps over 1.2 eV, it missed the refractive index measured below the gap by 3% on average."}, "notes": ["Spin–orbit coupling, which is left out, splits a partly filled f shell, and may change the gap and this spectrum markedly.", "HSE06 can open a false gap in a magnetic chalcogenide, pnictide or intermetallic compound of V, Cr, Fe, Co or Ni that is really a metal, or make a real gap far too wide: in one of our tests three times the measured one.", "The onsets share the error of HSE06's gap. We have no test on such magnets, and in our tests on four magnetic dioxides of actinides HSE06 missed the measured gap by 0.3 eV on average.", "The remaining notes are on the crystal's structure and ground state.", "A partly filled 5f shell has several states in r²SCAN, and a calculation can end in one that is up to 0.1 eV per atom above the lowest, with another gap and another ranking of the magnetic orders.", "The ground state's moments on uranium are the spins alone, without the orbital moments that spin–orbit coupling brings. The real moments on uranium, and their order, may be quite different, or they may vanish.", "r²SCAN puts the filled 5f levels of uranium too high and the empty ones too low, so the real gap may be much wider than r²SCAN's.", "r²SCAN+rVV10 can choose the wrong magnetic order, or give one to a crystal that really has none."], "caution": "Some of these results are doubtful; see the notes after them.", "structure": {"cell": {"a": 7.104, "c": 8.753}, "sites": [["Ba", "1a", 0, 0, 0], ["Ba", "2d", "1/3", "2/3", 0.337], ["U", "2d", "1/3", "2/3", 0.8147], ["V", "1b", 0, 0, 0.5], ["S", "3e", 0.5, 0, 0], ["S", "6i", 0.1598, 0.8402, 0.6607]], "relaxed_in": "r²SCAN+rVV10", "starting_structure": "a calculated one from the Alexandria database"}, "values": {"refractive_index_at_long_wavelengths": 2.92, "electronic_permittivity": 8.52, "refractive_index_at_589_nm": 2.46, "refractive_index_at_589_nm_by_polarisation": {"across c": 2.6, "along c": 2.17}, "birefringence_at_long_wavelengths": 0.055, "birefringence_at_589_nm": 0.436, "abbe_number": null, "onset_of_direct_absorption_at_1_per_μm_eV": 1.48, "onset_above_band_gap_eV": 0.2, "onset_of_direct_absorption_at_10_per_μm_eV": 1.52, "direct_absorption_at_589_nm_per_μm": 14, "efficiency_of_an_ideal_solar_cell_0.5_μm_thick_by_direct_absorption_percent": 26.7}, "ground_state": {"method": "r²SCAN+rVV10", "program": "dft", "energy_above_hull_meV_per_atom": 15, "magnetic_order": "antiferromagnetic"}, "notes_on_the_results": {"notes": ["Every transition is moved up by 0.80 eV, which makes the least direct gap 1.48 eV, as in HSE06. The band gap in HSE06 is 1.27 eV, and without phonons nothing is absorbed between the two.", "The transition across r²SCAN+rVV10's least direct gap is weak: its Kane energy 2|p|²/m is 0.02 eV, as a mean over polarisations (0.03 across c and 0.00 along c). The first transition at that point whose mean Kane energy is 1 eV or more lies 2.61 eV higher. But absorption is strong just above that gap, so the transition across the least direct gap doesn't describe the edge.", "Up to 8 eV, the mean ε₂, smoothed by 0.1 eV, has peaks of 8.5 at 1.7 eV, 4.8 at 2.8 eV, 5.8 at 4.1 eV and 9.4 at 6.1 eV.", "Light of 589 nm lies above the direct gap, so the index there is the real part of a complex one, which we haven't tested and which can change fast with the wavelength. The mean index rises by 0.4153 from 656 to 486 nm, for an Abbe number of 3.5, which doesn't count, since the crystal absorbs at or near those wavelengths.", "Sunlight (AM1.5G) offers 36.5 mA/cm² above the band gap of 1.27 eV, of which a film 500 nm thick on a mirror, with no reflection at its front, absorbs 29.8 by direct transitions. With only the radiative loss of a perfect absorber with that gap, a film's efficiency would be 26.7%. That is as uncertain as the absorption near the edge.", "The shift exceeds the gap that it corrects, so the strength of the absorption near the edge is uncertain. Where that absorption is strong, the index is uncertain too, even at long wavelengths. In a magnet one shift for all transitions is crude, and those within an ion's own shell, which colour many such crystals, are missing. With uranium, spin–orbit coupling could lower the edge by anything from almost nothing to about 1.2 eV, and no value from this spectrum is corrected for that. If p, d or f levels of uranium form a band edge, spin–orbit coupling mixes them, which can brighten a weak or forbidden transition, though not one that parity forbids. r²SCAN+rVV10 misplaces the f levels of uranium, so the transitions from or to them are unreliable."]}, "run_times": {"this_property": ["HSE06 single point with band energies (30 atoms, 9 k-points, bands at 5 k-points, spin-polarised): 8.9 min on 16 vCPUs (AMD EPYC).", "HSE06 single point with band energies (30 atoms, 9 k-points, bands at 5 k-points, spin-polarised): 6.6 min on 32 vCPUs (Intel Xeon).", "PBEsol+U single point, 2 runs (30 atoms, 4 k-points, spin-polarised): 8 to 9 s each on 4 vCPUs (AMD EPYC).", "PBEsol+U search for the lowest filling of the orbitals (30 atoms, 4 k-points, spin-polarised, light settings): 23 s on 4 vCPUs (AMD EPYC).", "r²SCAN+rVV10 single point with independent-particle optics, 2 runs (30 atoms, 72 k-points, spin-polarised): 2.1 min (1 k-point for the optics, 133 empty bands) and 38 min (226 empty bands, k·p interpolation between the k-points) on 16 vCPUs.", "Together these used 17 vCPU-hours."]}}